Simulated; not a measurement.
{"formula": "K3V5O14", "space_group": "P31m", "property": "elastic stiffness", "method": {"name": "r²SCAN, from the stresses under strains of about 1% with the atoms relaxed, at 0 K", "program": "dft", "known_error": "In our tests of r²SCAN on semiconductors and insulators without moments, the bulk modulus was typically 6% from the measured one (167 crystals), and the shear modulus 4%, mostly too high (57)."}, "notes": ["The constants are the independent ones, in Voigt's notation, with x along a and y in the plane of a and b.", "The first three moduli are a polycrystal's, as Hill's means of Reuss's and Voigt's bounds, and they give the sound speeds and the Debye temperature. The hydrostatic bulk modulus is a single crystal's, in the limit of zero pressure. The minimum conductivity is Cahill's estimate of what vibrations alone would carry in the same solid fully disordered, at high temperature, and isn't the crystal's.", "An elastically stable crystal can still have unstable vibrations.", "The remaining notes are on the crystal's structure and ground state.", "In our tests on thirteen oxides of pentavalent V, the gap in r²SCAN was from 13% narrower than the measured one to 30% wider, and more often wider."], "caution": "Some of these results are doubtful; see the notes after them.", "structure": {"cell": {"a": 8.645, "c": 5.063}, "sites": [["K", "3c", 0.3909, 0, 0], ["V", "2b", "1/3", "2/3", 0.4677], ["V", "3c", 0.7712, 0, 0.4791], ["O", "2b", "1/3", "2/3", 0.7893], ["O", "3c", 0.1685, 0, 0.4097], ["O", "3c", 0.7512, 0, 0.7929], ["O", "6d", 0.1684, 0.7071, 0.3498]], "relaxed_in": "r²SCAN", "starting_structure": "a measured one from the Crystallography Open Database"}, "values": {"bulk_modulus_GPa": 43.7, "shear_modulus_GPa": 20.9, "young_modulus_GPa": 54.1, "poisson_ratio": 0.29, "elastically_stable": true, "elastic_constants_GPa": {"C11": 139, "C12": 74.7, "C13": 22.8, "C33": 27.0, "C44": 13.9, "C15": 0.3}, "density_g_per_cm3": 3.02, "hydrostatic_bulk_modulus_GPa": 26.8, "bulk_modulus_bounds_GPa": [26.8, 60.6], "shear_modulus_bounds_GPa": [17.6, 24.2], "universal_anisotropy_index": 3.1, "bulk_over_shear_modulus": 2.09, "young_moduli_along_x_y_z_GPa": [93.7, 93.7, 22.1], "linear_compressibilities_along_x_y_z_per_TPa": [0.89, 0.89, 35.5], "longitudinal_sound_speed_km_per_s": 4.87, "transverse_sound_speed_km_per_s": 2.63, "mean_sound_speed_km_per_s": 2.94, "debye_temperature_K": 355, "minimum_lattice_thermal_conductivity_W_per_m_K": 0.93}, "ground_state": {"method": "r²SCAN", "program": "dft", "energy_above_hull_meV_per_atom": 0, "magnetic_order": "none"}, "notes_on_the_results": {"notes": ["The crystal is so anisotropic that its polycrystal's moduli are only a rough guide."]}, "run_times": {"this_property": ["r²SCAN relaxation in a fixed cell for the elastic constants, 5 runs (22 atoms, 81 k-points): from 12 s (1 step) to 40 s (6 steps) on 16 vCPUs (AMD EPYC), summing to 2.9 min."]}}